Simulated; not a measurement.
{"formula": "Pd2PtGa", "space_group": "Fmmm", "property": "optical response and colour of a metal", "method": {"name": "r²SCAN", "program": "dft", "known_error": "In our tests on 21 metals, its reflectance near 633 nm missed the measured one by 4 percentage points in the median, but by 19 to 28 in copper, TiN and AuAl₂, and in an earlier test by 38 in VN."}, "notes": ["The spectrum is that of independent particles, without local fields or spin–orbit coupling. The free electrons' damping isn't calculated, but taken as 0.1 eV. The transitions between bands are smeared by 0.1 eV, and their lifetimes, which would smooth peaks and dips, are left out.", "A reflectance is a flat surface's at normal incidence, and the colour is that of its mirror reflection in daylight. They and ε are means over polarisations. The film is free-standing and has that mean ε, and the sunlight is AM1.5G. The sphere is far smaller than the wavelength, and a value for a range is a mean over photon energy. The dip is the lowest clear local minimum from 390 to 750 nm, and its place is only rough.", "The lowest plasmon is taken as the first energy at which ε₁ rises through zero with an ε₂ under 2, or under 5 if that zero is sharp."], "values": {"unscreened_plasma_energy_of_free_electrons_eV": 4.17, "least_unscreened_plasma_energy_over_polarisations_eV": 4.11, "polarisation_of_plasmon_and_onset": "none, as they are those of the mean ε", "lowest_plasmon_eV": null, "interband_onset_eV": null, "reflectance_percent": {"450 nm": 58, "550 nm": 62, "633 nm": 60, "650 nm": 59}, "permittivity_at_633_nm": {"ε1": 1.2, "ε2": 30}, "dip_in_reflectance": {"wavelength_nm": 690, "reflectance_percent": 57}, "interband_ε2": {"0.5 eV": 52, "0.75 eV": 39, "1 eV": 32, "1.25 eV": 34, "1.5 eV": 31, "2 eV": 30, "3 eV": 12, "5 eV": 7.5}, "colour_CIELAB": {"L*": 83, "a*": -2, "b*": 3, "C*": 4}, "sunlight_absorbed_by_an_opaque_piece_percent": 39, "daylight_through_a_10_nm_film_percent": 17, "width_of_hyperbolic_range_eV": 0.0, "absorption_of_a_small_sphere_in_water_um2_per_um3": {"400 to 700 nm": 15, "700 to 1350 nm": 4.5}, "mean_interband_ε2_from_800_to_2500_nm": 36}, "structure": {"cell": {"a": 7.436, "b": 7.727, "c": 8.269}, "sites": [["Pd", "8f", 0.25, 0.25, 0.25], ["Pd", "8h", 0, 0.1921, 0], ["Pt", "8g", 0.3105, 0, 0], ["Ga", "8i", 0, 0, 0.2457]], "relaxed_in": "r²SCAN", "starting_structure": "a calculated one from the Alexandria database"}, "ground_state": {"method": "r²SCAN", "program": "dft", "energy_above_hull_meV_per_atom": 8, "magnetic_order": "none"}, "notes_on_the_results": {"notes": ["The free electrons' plasma energy is 4.17 eV (4.2 along a, 4.2 along b and 4.1 along c). The mean ε₁ first rises through zero at 1.03 eV, but with an ε₂ of 34 that is too damped to count as a plasmon. The mean ε has no plasmon up to 24 eV.", "The mean ε₂ of the transitions between bands is already over 1 at 0.3 eV, the lowest energy that is looked at, so no onset is given.", "At 633 nm, by axis, ε is 0.41 + 28i along a, −4.7 + 25i along b and 7.9 + 36i along c. Depending on the polarisation, it reflects 59% along a, 61% along b and 60% along c, a contrast of 2 points.", "The absorption of a small sphere of it in water has no strong, clear peak between 0.5 and 5 eV, but rises to 63 μm² per μm³ by 5 eV. The sphere's plasmon needs ε₁ near −3.5 and a small ε₂.", "From 1.30 eV to 2.03 eV, ε₁ is negative for one polarisation and positive for another, and that is the widest of several such stretches. But to count as hyperbolic it has to be larger in size than ε₂ in both, and no such range is 0.05 eV wide. Within that stretch it comes nearest at 1.65 eV, where ε is −1.9 + 26i along a, −8.4 + 29i along b and 6.8 + 23i along c."]}, "run_times": {"this_property": ["r²SCAN single point with independent-particle optics (8 atoms, 8×8×8 k-mesh, 136 bands, k·p interpolation between the k-points): 2.0 min on 4 vCPUs (AMD EPYC)."]}}